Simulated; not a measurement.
{"formula": "ScCuSi", "space_group": "P-62m", "property": "Raman spectrum", "method": {"name": "harmonic modes at Γ, from force constants by perturbation theory in r²SCAN", "program": "The DFT code, with our own scripts for the modes and their symmetries", "known_error": "In our tests on 8 metals, half of 23 measured Raman lines were met within 2.1%, but three were 13 to 15% off."}, "notes": ["Only a few kinds of bond are examined in naming a mode's motion, so it may also stretch others.", "The lines' areas aren't calculated.", "The k-points can move a metal's low modes far: in our tests a denser mesh raised one by half in one metal, and made a large imaginary one real in another."], "caution": "Some of these results are doubtful; see the notes after them.", "values": {"lines_allowed_by_symmetry": 10, "strongest_line_cm-1": null, "strongest_line_percent_of_area": null, "strongest_line_efficiency_1e-9_per_cm_per_sr": null, "total_efficiency_1e-9_per_cm_per_sr": null, "lines": [{"frequency_cm-1": 123, "symmetry": "E″", "kinetic_energy_and_motion": "Cu 99%"}, {"frequency_cm-1": 152, "symmetry": "E′", "kinetic_energy_and_motion": "Cu 95%"}, {"frequency_cm-1": 170, "symmetry": "A1′", "kinetic_energy_and_motion": "Sc 57%, Cu 43%"}, {"frequency_cm-1": 187, "symmetry": "E′", "kinetic_energy_and_motion": "Sc 46%, Cu 45%"}, {"frequency_cm-1": 202, "symmetry": "A1′", "kinetic_energy_and_motion": "Cu 57%, Sc 43%"}, {"frequency_cm-1": 204, "symmetry": "E′", "kinetic_energy_and_motion": "Sc 65%, Si 29%"}, {"frequency_cm-1": 232, "symmetry": "E″", "kinetic_energy_and_motion": "Sc 99%"}, {"frequency_cm-1": 300, "symmetry": "E′", "kinetic_energy_and_motion": "Si 79%, Sc 19%; stretches Cu–Si"}, {"frequency_cm-1": 325, "symmetry": "E′", "kinetic_energy_and_motion": "Si 93%; stretches Cu–Si"}, {"frequency_cm-1": 348, "symmetry": "E′", "kinetic_energy_and_motion": "Si 66%, Sc 33%; stretches Cu–Si"}], "optical_modes_by_where_symmetry_allows_them": {"Raman": "2A1′ + 2E″", "infrared": "3A2″", "Raman and infrared": "6E′", "neither Raman nor infrared": "A1″ + 2A2′"}}, "structure": {"cell": {"a": 6.382, "c": 3.935}, "sites": [["Sc", "3f", 0.431, 0, 0], ["Cu", "3g", 0.758, 0, 0.5], ["Si", "1a", 0, 0, 0], ["Si", "2d", "1/3", "2/3", 0.5]], "relaxed_in": "r²SCAN", "starting_structure": "a calculated one from the Materials Project"}, "ground_state": {"method": "r²SCAN", "program": "dft", "energy_above_hull_meV_per_atom": 0, "magnetic_order": "none"}, "notes_on_the_results": {"notes": ["In r²SCAN the crystal has no gap, so any laser would be in resonance.", "A separate calculation of its harmonic spectrum, by frozen waves, found no imaginary mode at its own wavevectors."]}, "run_times": {"this_property": ["r²SCAN DFPT Γ-point phonons with their ground state (9 atoms, 832 k-points): 13 min on 16 vCPUs (AMD EPYC)."]}}